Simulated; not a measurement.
{"material": "amorphous SiO₂/largely crystalline HfO₂ with an oxide layer of 50% Ca and 50% Sr", "family": "dipole layers between amorphous silica and largely crystalline hafnia", "design": {"dopant": "Sr", "codopant": "Ca", "share": 50}, "added_cations_1e14_per_cm2": {"Ca": 3.63, "Sr": 3.63}, "method": "Learned potentials made this structure. NEP89 quenched the two films, and PET-MAD relaxed them, and then, with every mass set to 25 u, melted the middle of the stack at 5000 K, held it at 3200 K for 4.5 ps, cooled it to 1400 K in 9 ps and then to 100 K, and relaxed it. r²SCAN at 500 eV (PAW, Γ point, dipole correction) then relaxed it for up to 12 steps, towards 0.12 eV/Å. Atoms tagged 0 stayed where the potentials put them, and those tagged 2 moved as one body. The undoped stacks' and crystalline oxides' values were calculated beforehand in the DFT code, with the same PAW files. A threshold shift is the vacuum step of a blank, which is the same stack with a layer of HfO₂, less this stack's.", "check_against_measurements": "This method missed its check: for six elements, differences between mean shifts were 0.32 V off, where 0.25 was allowed and predicting no change gives 0.44. That supports a large change's direction, and not its size. The other quantities are unchecked. No measured shift was compared for Ca. Measured with Sr alone, in other stacks: the most negative of five caps of unknown dose (Kirsch et al., Applied Physics Letters, 2008), whose shifts were 0.25 to 0.6 V in size (Sivasubramani et al., VLSI Symposium 2007).", "limits": "There is no silicon channel, gate metal or fixed charge, and the layer was put at the interface by hand. The potentials have no explicit long-range electrostatics. PET-MAD's energies favour large dipoles more than r²SCAN's do, so it probably exaggerates differences between layers. The slab's free faces can set its gap. The melt's height is fixed by an assumed volume for each oxide, which the added thickness mostly repeats.", "note": "This is one small glass. Its step scatters from glass to glass by 0.6 to 1.2 V, depending on the layer, so only the mean of many is a prediction. A state's shares are as the DFT code divides it among the atoms, and another division would give other shares.", "zero_of_the_shifts": "The blank only adds HfO₂ to HfO₂, which should shift nothing, yet its vacuum step lies 0.26 ± 0.05 V from that of the stack with no layer, for an unknown cause. So the zero of these shifts is unsure by about that much, and those from the blank were mostly more negative than the measured ones.", "threshold_shift_of_all_cells_V": {"mean": -1.178, "standard_error": 0.075, "cells": 127, "mean_from_the_stack_with_no_layer": -0.917}, "r2SCAN": {"vacuum_step_hafnia_less_silica_eV": 0.001, "slab_gap_eV": 4.183, "highest_filled_state_shares": {"O": 0.95, "Si": 0.0, "Hf": 0.04, "Ca": 0.0, "Sr": 0.0}, "lowest_empty_state_shares": {"O": 0.67, "Si": 0.28, "Hf": 0.02, "Ca": 0.01, "Sr": 0.02}, "threshold_shift_V": -1.418, "largest_force_left_eV_per_angstrom": 0.087, "dopants": {"Ca": {"effective_coordination_number": 4.81, "oxygen_bond_angstrom": 2.333, "share_of_its_oxygens_on_Si": 0.28, "share_of_its_oxygens_on_Hf": 0.78}, "Sr": {"effective_coordination_number": 5.32, "oxygen_bond_angstrom": 2.502, "share_of_its_oxygens_on_Si": 0.7, "share_of_its_oxygens_on_Hf": 0.48}}, "Si_O_Si_bridges": 42, "oxygens_on_one_Si": 12, "O_O_bonds": 0}, "structure_from_the_learned_potentials": {"cell_angstrom": [10.5, 10.5, 29.0], "elements": "O O O O O O Si O O O O O Si Si O O Si O O Si O O Si Si O O O Si O Si Si O O O O O Si O O O Si O O Si Si Si O Si Si Si Si Si O O Si Si O O O O O Si O O Si O O O O O O O Hf O Hf Hf O Hf Hf Hf O Hf O O O O O O O Hf Hf O Hf Hf O O O O Hf O O O Hf O O O O Hf O O O O O Hf O O O Hf Hf Hf O Hf O O O Hf Hf O O O O O O O O O O Hf Hf O O O Hf O O Ca O Ca Sr Ca O O Ca Sr O Sr O Sr O O", "tags": "1101110100001111010000111111010101100110101000101111100111111001100000012111212122221221212121112122112121121112211121111222212211221222212111221111111111111111", "positions_angstrom": [[8.291, 1.422, 12.168], [2.138, 0.026, 13.012], [5.738, 10.232, 6.338], [3.751, 8.682, 12.105], [10.035, 4.52, 13.66], [3.602, 3.433, 11.722], [6.43, 6.566, 7.567], [0.127, 5.923, 11.594], [1.25, 0.537, 7.451], [0.655, 1.933, 5.331], [3.642, 8.702, 6.776], [6.142, 5.999, 9.088], [5.318, 5.833, 14.732], [5.152, 6.831, 10.071], [10.072, 1.313, 9.127], [4.663, 1.263, 10.575], [0.728, 7.141, 7.968], [2.273, 1.963, 9.442], [9.621, 7.134, 5.421], [8.644, 1.46, 8.306], [10.139, 5.967, 7.725], [3.02, 0.403, 5.658], [3.931, 7.106, 12.634], [1.346, 0.614, 14.345], [7.824, 8.53, 12.732], [8.188, 2.329, 14.741], [8.054, 5.971, 12.188], [9.406, 5.022, 12.302], [0.461, 9.756, 5.226], [8.544, 8.674, 14.225], [0.999, 1.764, 8.488], [4.261, 6.24, 11.268], [2.16, 6.698, 7.315], [0.985, 7.332, 9.532], [6.349, 3.056, 11.479], [4.944, 6.432, 6.852], [1.363, 0.512, 5.835], [7.803, 2.225, 9.502], [1.203, 9.988, 15.459], [7.773, 0.113, 8.08], [3.419, 0.821, 9.633], [8.379, 9.39, 5.909], [8.462, 4.157, 16.864], [7.14, 9.61, 6.966], [4.124, 10.233, 6.716], [3.674, 7.267, 7.487], [4.957, 1.542, 13.1], [10.28, 2.947, 6.316], [0.168, 7.394, 10.907], [7.812, 7.423, 11.555], [2.316, 9.442, 11.803], [7.868, 2.646, 11.086], [8.98, 3.791, 11.301], [0.056, 8.493, 7.372], [9.87, 8.713, 5.919], [4.826, 2.487, 11.752], [9.81, 7.764, 14.469], [0.984, 8.52, 11.77], [9.104, 7.803, 10.626], [2.584, 6.774, 13.388], [8.661, 10.296, 14.239], [9.252, 5.818, 6.369], [8.962, 2.128, 6.854], [6.353, 7.767, 10.821], [8.878, 1.308, 13.732], [9.746, 4.379, 5.725], [3.961, 7.389, 9.082], [6.796, 8.162, 7.63], [7.65, 5.815, 6.774], [4.055, 0.388, 8.209], [0.745, 3.134, 7.631], [2.603, 10.117, 10.367], [5.158, 6.72, 22.244], [1.629, 5.359, 16.099], [6.916, 3.522, 15.96], [1.617, 5.903, 18.063], [5.158, 2.836, 23.717], [6.935, 8.256, 19.66], [3.408, 4.132, 23.347], [4.337, 0.817, 14.878], [1.658, 2.837, 23.72], [6.909, 9.384, 23.345], [10.408, 0.354, 21.959], [6.908, 2.883, 21.763], [7.463, 8.231, 15.327], [5.16, 8.089, 23.715], [5.158, 0.029, 23.769], [3.502, 1.891, 18.03], [3.406, 2.882, 21.762], [5.764, 8.728, 16.227], [3.408, 9.383, 23.345], [8.69, 9.394, 19.081], [6.906, 4.133, 23.347], [10.29, 2.926, 19.581], [5.176, 1.801, 20.052], [0.592, 4.19, 18.357], [3.408, 0.355, 21.956], [6.906, 10.271, 17.124], [8.656, 6.719, 22.245], [10.412, 8.133, 21.759], [3.22, 4.634, 18.49], [8.603, 1.561, 20.057], [10.408, 9.38, 23.346], [4.187, 10.118, 16.739], [3.409, 5.605, 21.958], [1.45, 6.812, 20.066], [8.698, 4.162, 19.808], [1.658, 6.719, 22.243], [5.328, 4.413, 19.777], [5.342, 9.676, 14.454], [3.305, 7.137, 17.989], [8.658, 8.088, 23.716], [8.658, 0.03, 23.774], [6.972, 3.316, 19.761], [6.552, 7.386, 17.87], [1.284, 9.552, 19.235], [10.409, 2.88, 21.765], [8.451, 0.646, 18.23], [10.437, 8.154, 19.578], [3.537, 3.055, 19.684], [0.13, 7.292, 17.732], [5.159, 1.47, 22.245], [3.409, 8.132, 21.76], [1.658, 5.278, 23.77], [5.158, 5.279, 23.772], [4.933, 5.982, 18.322], [1.658, 1.469, 22.247], [8.659, 2.838, 23.72], [5.489, 9.728, 19.304], [1.684, 2.129, 20.092], [8.654, 5.279, 23.773], [6.907, 5.605, 21.958], [10.163, 1.578, 17.824], [6.912, 8.134, 21.76], [1.658, 8.087, 23.714], [6.91, 0.357, 21.957], [1.659, 0.028, 23.773], [5.291, 0.824, 18.082], [10.407, 4.133, 23.349], [4.945, 6.847, 15.978], [5.27, 7.04, 20.1], [8.605, 7.097, 20.136], [8.66, 1.47, 22.248], [10.406, 5.605, 21.959], [5.584, 4.465, 17.155], [1.372, 7.557, 15.189], [6.82, 5.214, 14.863], [1.71, 0.42, 17.605], [2.136, 4.438, 13.191], [3.359, 8.648, 19.636], [5.294, 6.921, 13.474], [6.965, 2.119, 18.082], [3.535, 3.691, 16.391], [5.994, 10.031, 12.135], [2.399, 1.755, 14.966], [8.568, 6.503, 16.634], [4.259, 4.642, 14.533], [10.414, 3.459, 15.89], [0.033, 1.486, 13.864], [5.337, 2.007, 15.988]]}, "structure_after_r2SCAN": {"cell_angstrom": [10.5, 10.5, 29.0], "elements": "O O O O O O Si O O O O O Si Si O O Si O O Si O O Si Si O O O Si O Si Si O O O O O Si O O O Si O O Si Si Si O Si Si Si Si Si O O Si Si O O O O O Si O O Si O O O O O O O Hf O Hf Hf O Hf Hf Hf O Hf O O O O O O O Hf Hf O Hf Hf O O O O Hf O O O Hf O O O O Hf O O O O O Hf O O O Hf Hf Hf O Hf O O O Hf Hf O O O O O O O O O O Hf Hf O O O Hf O O Ca O Ca Sr Ca O O Ca Sr O Sr O Sr O O", "tags": "1101110100001111010000111111010101100110101000101111100111111001100000012111212122221221212121112122112121121112211121111222212211221222212111221111111111111111", "positions_angstrom": [[8.125, 1.486, 12.124], [1.992, 0.135, 12.905], [5.738, 10.232, 6.338], [3.61, 8.74, 12.02], [9.936, 4.562, 13.589], [3.498, 3.449, 11.634], [6.43, 6.566, 7.567], [0.025, 5.965, 11.536], [1.25, 0.537, 7.451], [0.655, 1.933, 5.331], [3.642, 8.702, 6.776], [6.142, 5.999, 9.088], [5.155, 5.996, 14.696], [5.131, 6.821, 10.074], [10.07, 1.311, 9.122], [4.598, 1.236, 10.596], [0.728, 7.141, 7.968], [2.289, 2.004, 9.396], [9.621, 7.134, 5.421], [8.644, 1.46, 8.306], [10.139, 5.967, 7.725], [3.02, 0.403, 5.658], [3.798, 7.175, 12.57], [1.18, 0.741, 14.227], [7.738, 8.59, 12.697], [7.986, 2.448, 14.683], [7.962, 6.028, 12.145], [9.3, 5.067, 12.241], [0.461, 9.756, 5.226], [8.363, 8.773, 14.228], [0.999, 1.764, 8.488], [4.205, 6.254, 11.256], [2.16, 6.698, 7.315], [0.956, 7.352, 9.53], [6.233, 3.135, 11.36], [4.944, 6.432, 6.852], [1.363, 0.512, 5.835], [7.778, 2.254, 9.45], [1.078, 10.129, 15.359], [7.773, 0.113, 8.08], [3.384, 0.825, 9.616], [8.379, 9.39, 5.909], [8.272, 4.274, 16.809], [7.14, 9.61, 6.966], [4.124, 10.233, 6.716], [3.674, 7.267, 7.487], [4.884, 1.647, 13.086], [10.28, 2.947, 6.316], [0.077, 7.441, 10.869], [7.743, 7.486, 11.524], [2.182, 9.512, 11.736], [7.758, 2.699, 11.029], [8.871, 3.846, 11.233], [0.056, 8.493, 7.372], [9.87, 8.713, 5.919], [4.74, 2.53, 11.712], [9.635, 7.883, 14.496], [0.844, 8.598, 11.727], [9.019, 7.851, 10.566], [2.435, 6.842, 13.289], [8.437, 10.4, 14.223], [9.252, 5.818, 6.369], [8.962, 2.128, 6.854], [6.284, 7.806, 10.791], [8.681, 1.402, 13.698], [9.746, 4.379, 5.725], [3.961, 7.389, 9.082], [6.796, 8.162, 7.63], [7.65, 5.815, 6.774], [4.055, 0.388, 8.209], [0.745, 3.134, 7.631], [2.474, 10.151, 10.28], [4.868, 6.967, 22.187], [1.426, 5.527, 16.061], [6.71, 3.665, 15.93], [1.362, 6.112, 18.026], [4.868, 3.083, 23.66], [6.674, 8.47, 19.616], [3.118, 4.379, 23.29], [4.123, 0.962, 14.846], [1.368, 3.084, 23.662], [6.619, 9.63, 23.288], [10.118, 0.6, 21.902], [6.618, 3.13, 21.706], [7.236, 8.359, 15.296], [4.87, 8.336, 23.658], [4.868, 0.276, 23.712], [3.229, 2.099, 17.952], [3.116, 3.129, 21.705], [5.541, 8.895, 16.217], [3.118, 9.63, 23.288], [8.427, 9.612, 19.036], [6.616, 4.38, 23.29], [10.004, 3.146, 19.525], [4.893, 2.017, 19.978], [0.322, 4.416, 18.327], [3.118, 0.602, 21.898], [6.665, 10.46, 17.064], [8.366, 6.966, 22.188], [10.122, 8.38, 21.701], [2.964, 4.829, 18.421], [8.313, 1.786, 19.993], [10.118, 9.627, 23.289], [3.953, 10.307, 16.682], [3.119, 5.852, 21.901], [1.187, 7.033, 20.006], [8.401, 4.375, 19.736], [1.368, 6.966, 22.186], [5.038, 4.628, 19.753], [5.084, 9.794, 14.431], [3.06, 7.333, 17.917], [8.368, 8.335, 23.659], [8.368, 0.276, 23.717], [6.682, 3.53, 19.701], [6.298, 7.572, 17.835], [1.016, 9.756, 19.16], [10.119, 3.127, 21.708], [8.197, 0.857, 18.179], [10.165, 8.368, 19.523], [3.248, 3.254, 19.626], [-0.126, 7.486, 17.687], [4.869, 1.716, 22.187], [3.119, 8.379, 21.703], [1.368, 5.525, 23.713], [4.868, 5.526, 23.714], [4.677, 6.172, 18.295], [1.368, 1.716, 22.19], [8.369, 3.085, 23.663], [5.228, 9.936, 19.221], [1.396, 2.35, 20.029], [8.364, 5.525, 23.716], [6.617, 5.852, 21.9], [9.906, 1.773, 17.756], [6.622, 8.38, 21.702], [1.368, 8.334, 23.657], [6.62, 0.604, 21.9], [1.369, 0.275, 23.715], [5.03, 1.035, 18.023], [10.117, 4.38, 23.292], [4.721, 7.009, 15.916], [4.989, 7.27, 20.039], [8.33, 7.314, 20.068], [8.37, 1.717, 22.191], [10.116, 5.852, 21.902], [5.392, 4.642, 17.13], [1.231, 7.671, 15.119], [6.651, 5.375, 14.854], [1.449, 0.61, 17.539], [2.018, 4.494, 13.078], [3.092, 8.836, 19.573], [5.156, 7.075, 13.43], [6.706, 2.32, 18.012], [3.32, 3.908, 16.334], [5.858, 10.055, 12.204], [2.206, 1.922, 14.812], [8.323, 6.638, 16.668], [4.107, 4.798, 14.46], [10.229, 3.615, 15.845], [-0.165, 1.556, 13.767], [5.11, 2.176, 15.937]]}, "run_times": ["melt and quench of 2 cells with the learned potential PET-MAD, 64 runs (160 atoms): 1,929 to 5,325 s each on 4 vCPUs (AMD EPYC, Intel Xeon).", "r²SCAN relaxation, 127 runs (160 atoms): 106 to 887 s each on 16 vCPUs (AMD EPYC, Intel Xeon).", "HSE06 single point, 4 runs (160 atoms): 398 to 723 s each on 16 vCPUs (AMD EPYC, Intel Xeon)."]}